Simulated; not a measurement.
{"formula": "InGaSiF6", "space_group": "P3m1", "property": "dielectric response", "method": {"name": "r²SCAN perturbation theory, at 0 K", "program": "dft", "known_error": "In our tests against measurements, in r²SCAN, electronic permittivities of main-group and closed-shell compounds were typically 4% too high (65 crystals)."}, "notes": ["The indices and the reflectance, at normal incidence, hold well below the gap and above the vibrations, and the polarisability is by Clausius and Mossotti's relation. A single permittivity is a mean over directions, and the single index and the reflectance follow from the mean electronic permittivity. The principal indices are listed lowest first, and the birefringence is their spread.", "Tensors have x along a and y in the plane of a and b, and a Born tensor is that of the atom at its site's listed position, with a row for each direction of the field. An element's sites are numbered in the structure's order.", "The listed frequencies are harmonic, at Γ and transverse, with each degenerate set given once. Stability away from Γ wasn't calculated.", "The remaining notes are on the crystal's structure and ground state.", "The gap of a halide in r²SCAN is typically 25 to 35% too narrow, by our tests."], "caution": "Some of these results are doubtful; see the notes after them.", "structure": {"cell": {"a": 5.654, "c": 5.002}, "sites": [["In", "1a", 0, 0, 0], ["Ga", "1b", "1/3", "2/3", 0.4534], ["Si", "1c", "2/3", "1/3", 0.5932], ["F", "3d", 0.5236, 0.4764, 0.7876], ["F", "3d", 0.8091, 0.1909, 0.401]], "relaxed_in": "r²SCAN", "starting_structure": "a calculated one from the Alexandria database"}, "values": {"static_permittivity": null, "electronic_permittivity": 2.86, "ionic_permittivity": null, "refractive_index": 1.69, "principal_refractive_indices": [1.66, 1.705, 1.705], "birefringence": 0.045, "reflectance_below_the_gap": 0.066, "electronic_polarisability_Å3_per_formula_unit": 12.6, "static_permittivity_tensor": null, "electronic_permittivity_tensor": [[2.91, 0, 0], [0, 2.91, 0], [0, 0, 2.76]], "born_charges_e": [{"site": "In", "mean": 1.9, "tensor": [[1.87, 0, 0], [0, 1.87, 0], [0, 0, 1.96]]}, {"site": "Ga", "mean": 1.88, "tensor": [[2.08, 0, 0], [0, 2.08, 0], [0, 0, 1.49]]}, {"site": "Si", "mean": 3.77, "tensor": [[4.05, 0, 0], [0, 4.05, 0], [0, 0, 3.21]]}, {"site": "F1", "mean": -1.26, "tensor": [[-1.39, 0.11, 0.01], [0.11, -1.26, -0.01], [0.01, -0.01, -1.12]]}, {"site": "F2", "mean": -1.26, "tensor": [[-1.35, 0.02, 0.49], [0.02, -1.33, -0.28], [0.39, -0.23, -1.1]]}], "infrared_active_frequencies_cm-1": [43, 54, 55, 64, 78, 247, 368, 379, 449, 453, 460, 639, 686, 699], "permittivity_that_each_adds": null, "other_optical_frequencies_cm-1": [77, 269], "highest_polar_longitudinal_frequency_cm-1": 775}, "ground_state": {"method": "r²SCAN", "program": "dft", "energy_above_hull_meV_per_atom": 71, "magnetic_order": "none"}, "notes_on_the_results": {"notes": ["The static permittivity is too unsure to count as a result. It rests on a polar vibration so soft, at 43 cm⁻¹, that a small error in the forces would change it by more than a fifth. As calculated, the static permittivity would be 52.2 in the plane of a and b and 18.5 along c, with a mean of 41.0. The polar vibrations' mean frequency, weighted by what each adds and taken over inverse squares, is only roughly 47 cm⁻¹.", "The lowest optical vibration's kinetic energy is 52% F and 41% In, and the highest one's 62% Si and 38% F."]}, "run_times": {"this_property": ["r²SCAN DFPT Γ-point phonons, permittivity and Born charges with their ground state (9 atoms, 80 k-points, further k-points of its own for the field's response): 14 s on 16 vCPUs (AMD EPYC)."]}}